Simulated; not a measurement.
{"formula": "Pd8Cu2Ge", "space_group": "C2/m", "property": "electric field gradients and quadrupole couplings", "method": {"name": "r²SCAN", "program": "our DFT code", "known_error": "In our tests on 74 crystals, 83 quadrupole couplings of various elements lay typically 10% from the measured ones, and within 25% four times in five, though small ones can be far off."}, "notes": ["The gradients are for atoms at rest. Vzz is the tensor's principal value of largest size. A coupling is the size of eQVzz/h, for the isotope's tabulated quadrupole moment Q (Stone, IAEA, INDC(NDS)-0833, 2021). A site's number counts its element's sites in the structure's order."], "caution": "Some of these results are doubtful; see the notes after them.", "values": {"sites": {"Pd1": {"Vzz_1e21_V_per_m2": 1.96, "asymmetry": 0.77, "isotope": "105Pd", "quadrupole_coupling_size_MHz": 31.2, "highest_NQR_line_MHz": 8.58}, "Pd2": {"Vzz_1e21_V_per_m2": 2.44, "asymmetry": 0.47, "isotope": "105Pd", "quadrupole_coupling_size_MHz": 39.0, "highest_NQR_line_MHz": 11.2}, "Pd3": {"Vzz_1e21_V_per_m2": -2.78, "asymmetry": 0.18, "isotope": "105Pd", "quadrupole_coupling_size_MHz": 44.4, "highest_NQR_line_MHz": 13.2}, "Pd4": {"Vzz_1e21_V_per_m2": -4.52, "asymmetry": 0.14, "isotope": "105Pd", "quadrupole_coupling_size_MHz": 72.1, "highest_NQR_line_MHz": 21.6}, "Cu": {"Vzz_1e21_V_per_m2": -0.91, "asymmetry": 0.42, "Vzz_axis": "at 38° to its shortest bond (to Pd)", "isotope": "63Cu", "quadrupole_coupling_size_MHz": 4.84, "highest_NQR_line_MHz": 2.49}, "Ge": {"Vzz_1e21_V_per_m2": -4.51, "asymmetry": 0.52, "isotope": "73Ge", "quadrupole_coupling_size_MHz": 21.4, "highest_NQR_line_MHz": 3.48}}}, "structure": {"cell": {"a": 13.734, "b": 4.031, "c": 5.841, "beta": 103.02}, "sites": [["Pd", "4i", 0.095, 0, 0.4505], ["Pd", "4i", 0.1747, 0, 0.9191], ["Pd", "4i", 0.349, 0, 0.7941], ["Pd", "4i", 0.4594, 0, 0.256], ["Cu", "4i", 0.2774, 0, 0.3548], ["Ge", "2a", 0, 0, 0]], "relaxed_in": "r²SCAN", "starting_structure": "a calculated one from the Alexandria database"}, "ground_state": {"method": "r²SCAN", "program": "our DFT code", "energy_above_hull_meV_per_atom": 37, "magnetic_order": "none"}, "notes_on_the_results": {"notes": ["By Löwdin's projections, Cu's d orbitals hold 9.77 electrons, and dxy + dx²−y² − (dxz + dyz)/2 − dz² is 0.00, with z along the axis of Vzz. These counts move charge from anions to cations, so they compare only between sites with like neighbours, and to about 0.03 electron. A positive imbalance makes Vzz more positive, but uneven p orbitals, which aren't counted, often outweigh it.", "The gradient at Pd1, Pd2, Pd3 and Pd4 is what is left of large parts that cancel. In our repeats of gradients over 0.3 × 10²¹ V/m² that passed our other checks, our DFT code's and VASP's sizes differed by over a quarter at 3 of 36 sites of Pd and 12 of 55 of Pt.", "At Pd1, Pd2, Pd3, Pd4 and Ge, a coarser mesh of k-points may change the gradient by up to a quarter, or by 0.04 × 10²¹ V/m² where it is small."]}, "run_times": {"this_property": ["Our DFT code, r²SCAN single point with electric field gradients, 2 runs (11 atoms): 21 s (588 k-points) and 32 s (1,375 k-points) on 16 vCPUs (AMD EPYC).", "Our DFT code, r²SCAN single point (11 atoms, 588 k-points): 26 s on 16 vCPUs (AMD EPYC).", "Together these used 21 vCPU-minutes."]}}